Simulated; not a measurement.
{"formula": "Ba2Pt5Ge4", "space_group": "Cmce", "property": "relaxed structure and formation energy", "method": {"name": "r²SCAN", "program": "our DFT code", "known_error": "On alloys and other crystals with few anions or none in our tests, it missed measured formation enthalpies by 0.05 eV per atom and volumes by 1.5% on average. Its competing phases and elements may have used any of our builds. Put on one zero, their energies agreed within 0.13 meV per atom in nine of ten, but about one magnetic run in fifty ended in another state."}, "notes": ["A learned potential took the relaxation's first steps, and DFT finished it. No distortion of lower symmetry was looked for, except any that an order of spins or orbitals brings, so the crystal may be unstable against one.", "The values with spin–orbit coupling rest on a further run, with no atom moved. All the others leave it out. In our tests on six compounds, our DFT code and VASP differed by 0.01 eV per atom on average in the coupling's effect on the formation energy.", "The hull is built from a list of measured and predicted phases of these elements, in the same method. Most of those were relaxed by a learned potential and then loosely by DFT, which in a few left the potential's cell as it was.", "In our tests the cohesive energies of 22 transition metals missed by 0.4 eV per atom on average, and a compound carries its elements' errors in proportion.", "The states at the Fermi level are averaged over about 0.1 eV.", "A label such as Pt1 counts that element's sites, in the structure's order.", "The formation energy is relative to bcc Ba, fcc Pt and diamond Ge."], "caution": "Some of these results are doubtful; see the notes after them.", "structure": {"cell": {"a": 11.278, "b": 14.013, "c": 5.921}, "sites": [["Ba", "8f", 0, 0.1392, 0.4718], ["Pt", "4a", 0, 0, 0], ["Pt", "8e", 0.25, 0.0231, 0.25], ["Pt", "8e", 0.25, 0.2288, 0.25], ["Ge", "16g", 0.1669, 0.1237, 0.9456]], "relaxed_in": "r²SCAN", "before_relaxation": {"source": "a guess, made by putting other elements into another crystal's structure, and relaxing or resizing it with learned potentials", "space_group": "Cmce", "cell": {"a": 11.211, "b": 13.97, "c": 5.939}, "sites": [["Ba", "8f", 0, 0.1386, 0.4738], ["Pt", "4a", 0, 0, 0], ["Pt", "8e", 0.25, 0.0232, 0.25], ["Pt", "8e", 0.25, 0.2283, 0.25], ["Ge", "16g", 0.1662, 0.1252, 0.9463]]}}, "values": {"formation_energy_eV_per_atom": -0.783, "energy_above_hull_meV_per_atom": 24, "cohesive_energy_eV_per_atom": 5.15, "band_gap_eV": 0.0, "states_at_fermi_level_per_eV_per_atom": 0.38, "unenhanced_sommerfeld_coefficient_mJ_per_K2_per_mol_of_atoms": 0.89, "density_g_per_cm3": 10.94, "volume_Å3_per_atom": 21.27, "magnetic_order": "none", "formation_energy_with_spin_orbit_eV_per_atom": -0.752, "band_gap_with_spin_orbit_eV": 0.0, "states_at_fermi_level_with_spin_orbit_per_eV_per_atom": 0.39, "dimensions_of_bonding": 3, "is_polar": false, "nearest_neighbours_Å": {"Pt–Ge": 2.47, "Ba–Pt": 3.35}, "neighbours": {"Ba": "10 Pt at 3.35 to 3.98 Å, 8 Ge at 3.39 to 3.82 Å and 3 Ba (1 at 3.92 and 2 at 4.29 Å)", "Pt1": "4 Ge at 2.58 Å, 4 Pt at 3.20 Å and 4 Ba (2 at 3.41 and 2 at 3.69 Å)", "Pt2": "4 Ge (2 at 2.47 and 2 at 2.54 Å), 5 Pt (1 at 2.88, 2 at 3.03 and 2 at 3.20 Å) and 2 Ba at 3.51 Å", "Pt3": "4 Ge (2 at 2.51 and 2 at 2.55 Å), 3 Pt (1 at 2.88 and 2 at 3.02 Å) and 4 Ba (2 at 3.35 and 2 at 3.75 Å)", "Ge": "5 Pt at 2.47 to 2.58 Å, 3 Ge (1 at 2.98, 1 at 3.53 and 1 at 3.76 Å) and 4 Ba at 3.39 to 3.82 Å"}, "lowest_mixture_of_other_formulas": [{"formula": "BaPt2Ge2", "space_group": "C2/c", "share_of_atoms": 0.682, "formation_energy_eV_per_atom": -0.85, "structure_is_from": "OQMD"}, {"formula": "BaPt5Ge3", "space_group": "Cmcm", "share_of_atoms": 0.204, "formation_energy_eV_per_atom": -0.684, "structure_is_from": "Alexandria"}, {"formula": "BaPt3Ge", "space_group": "P4mm", "share_of_atoms": 0.114, "formation_energy_eV_per_atom": -0.77, "structure_is_from": "our own calculations"}], "energy_above_that_mixture_meV_per_atom": 24}, "notes_on_the_results": {"notes": ["Learned potentials relaxed some other structures of this formula and put them higher, and DFT didn't calculate them, so one may still be lower. The nearest is in space group C2/m, and is estimated to lie about 30 meV per atom higher.", "The relaxed crystal is itself among the listed phases, one built by analogy with a form of Ba₂Pd₅Ge₄.", "No lower state came from starting with parallel spins."]}, "run_times": {"relaxation_and_ground_state": ["The learned potential PET-MAD, first guess at the structure, which DFT may not use (22 atoms): 13 s on 4 vCPUs (AMD EPYC).", "Our DFT code, r²SCAN single point, 2 runs (22 atoms): 32 s (24 k-points, spin-polarised) and 50 s (80 k-points, light settings) on 4 vCPUs (Intel Xeon).", "Our DFT code, r²SCAN single point, 3 runs (22 atoms): from 15 s (216 k-points) to 36 s (80 k-points, spin-polarised, light settings) on 16 vCPUs, summing to 83 s.", "Our DFT code, r²SCAN relaxation (22 atoms, 96 k-points, 5 steps): 49 s on 16 vCPUs (Intel Xeon).", "Our DFT code, r²SCAN single point with band energies (22 atoms, 120 k-points, bands at 88 k-points): 68 s on 16 vCPUs (Intel Xeon).", "Our DFT code, r²SCAN single point with density of states (22 atoms, 54 k-points, 432-point k-mesh for the density of states): 37 s on 16 vCPUs (Intel Xeon).", "Our DFT code, r²SCAN+SOC single point with density of states (22 atoms, 54 k-points, 432-point k-mesh for the density of states): 1.9 min on 16 vCPUs (Intel Xeon).", "Together these used 99 vCPU-minutes."]}}